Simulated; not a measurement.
{"formula": "BaRu3O12", "space_group": "R3c", "property": "lattice thermal conductivity", "of": {"temperature_K": 600}, "method": {"name": "the phonons' Boltzmann equation by relaxation times, with three-phonon and isotope scattering but none by electrons or spins, and wave-like tunnelling between branches, on forces from r²SCAN", "program": "The DFT code and phono3py 4.13, with our own scripts for the force constants", "known_error": "In our tests near 300 K, some in PBEsol, crystals that were too anharmonic for this method or had imaginary modes came out at 0.3 to 4 times the measured value."}, "notes": ["The crystal is taken as perfectly ordered, and any mixing of its elements on one kind of site, as in a solid solution, would usually lower the conductivity, and greatly if their masses differ widely.", "An element's sites are numbered in the order in which the structure lists them.", "The supercells' electrons are smeared by 0.2 eV, which weakens any anomaly that comes from the Fermi surface.", "Wavevectors q are in the reciprocal axes of the conventional cell.", "The remaining notes are on the crystal's structure and ground state.", "Without a U, r²SCAN can turn an insulating oxide or halide with moments into a metal.", "r²SCAN can give a metal moments that are too large, or that the real one lacks, and can choose the wrong order."], "caution": "Some of these results are doubtful; see the notes after them.", "structure": {"cell": {"a": 8.869, "c": 31.232}, "sites": [["Ba", "6a", 0, 0, 0], ["Ru", "18b", 0.01, 0.318, 0.1051], ["O", "18b", 0.0273, 0.4727, 0.8175], ["O", "18b", 0.0686, 0.2346, 0.0629], ["O", "18b", 0.0915, 0.5375, 0.0978], ["O", "18b", 0.093, 0.5397, 0.4468]], "relaxed_in": "r²SCAN", "starting_structure": "a calculated one from the Alexandria database"}, "values": {"conductivity_W_per_m_K": null}, "ground_state": {"method": "r²SCAN", "program": "dft", "energy_above_hull_meV_per_atom": 123, "magnetic_order": "ferromagnetic", "kind_of_order_is_decided_in_this_method": false}, "notes_on_the_results": {"notes": ["The conductivity isn't settled, since the fitted force constants give imaginary phonons, among them one of 18i cm⁻¹ at q = (0, 1/3, 2/3) (in the Brillouin zone of R3c), with 53% of its kinetic energy on Ru and 46% on O (20% on O2 and 15% on O4), so the crystal may be unstable at 0 K in this method, though the error from the fit or the k-points can be as large in a soft mode.", "With the imaginary modes simply left out, phono3py gives 0.78 W/(m K) at 600 K, as a mean over directions. That is by relaxation times and tunnelling, and without four-phonon scattering. It may be far off, and counts as no value. In our test in DFT, five real crystals with modes of up to 110i cm⁻¹ came out at 0.3 to 1.9 times their measured conductivities.", "The forces are those of the ferromagnetic state that was calculated, at 0 K. Heat that the spins carry is left out, and so is their scattering of phonons. That scattering would lower the lattice's part, above all where the spins are disordered. In r²SCAN the crystal has no gap, or one of under 0.1 eV. Heat that electrons carry, which is most of a good metal's, is left out, and so is their scattering of phonons. In our test, InAs, InSb and black phosphorus, whose calculated gaps are under 0.1 eV, came within 13% of their measured conductivities. Cu, TiC and θ-TaN came within 15% of the lattice's part in published calculations that have that scattering, but W was 4 times as high. Al was about 2 to 3.5 times as high as published even without it. TiN, HfN, TaC and NbC, which were checked for their high values, were 4 to 9 times as high as published lattice parts.", "Its harmonic spectrum, by frozen waves, leaves it unsettled whether any mode is imaginary. The lowest came out at 14i cm⁻¹ at Γ.", "The remaining notes are on the crystal's structure and ground state.", "The magnetic order is undecided, since the lowest states are too close to rank with confidence.", "The ground state's Fermi level lies about 0.1 eV above a gap of about 2.6 eV, with 4 electrons between them for every 32 atoms."]}, "run_times": {"this_property": ["Drawing of randomly displaced supercells: 2 s on 4 vCPUs (AMD EPYC).", "r²SCAN single point, 43 runs (spin-polarised): from 2.4 min (96 atoms, 12 k-points) to 7.3 min (160 atoms, 12 k-points) on 16 vCPUs, summing to 3.3 h.", "r²SCAN single point, 9 runs (160 atoms, spin-polarised): from 4.6 min (12 k-points) to 9.2 min (18 k-points) on 32 vCPUs (AMD EPYC), summing to 53 min.", "phono3py, harmonic phonons, after a fit of force constants to given forces (32 atoms, 225 q-points): 3.5 min on 16 vCPUs (AMD EPYC).", "phono3py, phonon Boltzmann transport by relaxation times with three-phonon scattering, after a fit of force constants to given forces (32 atoms, 225 q-points): 5.5 min on 16 vCPUs (AMD EPYC).", "Together these used 84 vCPU-hours."]}}